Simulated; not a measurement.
{"formula": "Cs2AgF4", "space_group": "I4/mmm", "property": "lattice thermal conductivity", "of": {"temperature_K": 600}, "method": {"name": "the phonons' Boltzmann equation by relaxation times, with three-phonon and isotope scattering but none by electrons or spins, and wave-like tunnelling between branches, on forces from r²SCAN", "program": "The DFT code and phono3py 4.13, with our own scripts for the force constants", "known_error": "In our tests near 300 K, some in PBEsol, crystals that were too anharmonic for this method or had imaginary modes came out at 0.3 to 4 times the measured value."}, "notes": ["The crystal is taken as perfectly ordered, and any mixing of its elements on one kind of site, as in a solid solution, would usually lower the conductivity, and greatly if their masses differ widely.", "An element's sites are numbered in the order in which the structure lists them.", "The supercells' electrons are smeared by 0.2 eV, which weakens any anomaly that comes from the Fermi surface.", "Wavevectors q are in the reciprocal axes of the conventional cell.", "The remaining notes are on the crystal's structure and ground state.", "A real form can lie above another if it is made at high pressure or temperature. DFT can also misrank two forms, as r²SCAN puts rutile above anatase, and hcp Co above bcc.", "Without a U, r²SCAN can turn an insulating oxide or halide with moments into a metal.", "r²SCAN can give a metal moments that are too large, or that the real one lacks, and can choose the wrong order."], "caution": "Some of these results are doubtful; see the notes after them.", "structure": {"cell": {"a": 4.501, "c": 14.425}, "sites": [["Cs", "4e", 0, 0, 0.3564], ["Ag", "2a", 0, 0, 0], ["F", "4c", 0, 0.5, 0], ["F", "4e", 0, 0, 0.1485]], "relaxed_in": "r²SCAN", "starting_structure": "a calculated one from the Materials Project"}, "values": {"conductivity_W_per_m_K": null}, "ground_state": {"method": "r²SCAN", "program": "dft", "energy_above_hull_meV_per_atom": 12, "magnetic_order": "ferromagnetic", "kind_of_order_is_decided_in_this_method": false}, "notes_on_the_results": {"notes": ["The conductivity isn't settled, since the fitted force constants give imaginary phonons, among them one of 282i cm⁻¹ at q = (1/2, 1/2, 0) (in the Brillouin zone of I4/mmm), moving the atoms mostly perpendicular to c, with 100% of its kinetic energy on F (100% on F1), so the crystal is probably unstable at 0 K in this method.", "With the imaginary modes simply left out, phono3py gives 0.87 W/(m K) at 600 K, as a mean over directions, with principal values from 0.58 to 1.0. That is by relaxation times and tunnelling, and without four-phonon scattering. It may be far off, and counts as no value. In our test in DFT, five real crystals with modes of up to 110i cm⁻¹ came out at 0.3 to 1.9 times their measured conductivities.", "The forces are those of the ferromagnetic state that was calculated, at 0 K. Heat that the spins carry is left out, and so is their scattering of phonons. That scattering would lower the lattice's part, above all where the spins are disordered. In r²SCAN the crystal has no gap, or one of under 0.1 eV. Heat that electrons carry, which is most of a good metal's, is left out, and so is their scattering of phonons. In our test, InAs, InSb and black phosphorus, whose calculated gaps are under 0.1 eV, came within 13% of their measured conductivities. Cu, TiC and θ-TaN came within 15% of the lattice's part in published calculations that have that scattering, but W was 4 times as high. Al was about 2 to 3.5 times as high as published even without it. TiN, HfN, TaC and NbC, which were checked for their high values, were 4 to 9 times as high as published lattice parts.", "Its harmonic spectrum, by frozen waves, has a mode of 412i cm⁻¹ at q = (1/2, 1/2, 0), so the crystal may distort at 0 K, and all of this is for the undistorted structure. r²SCAN can invent an imaginary mode in a magnetic metal: in our test it gave a stable ferromagnet (hcp Co) a large one, in two programs. In those waves only one wavevector has an imaginary mode, as in that test, so it may well be invented, and the same error may be in the other modes.", "The remaining notes are on the crystal's structure and ground state.", "The crystal lies 12 meV per atom above another structure of this formula, one from the Materials Project in space group Cmce.", "The magnetic order is undecided, since the lowest states are too close to rank with confidence.", "The Ag ions lie on a symmetry axis and, by a rough count from the net moment, may have their d level partly filled, and no run started from a Jahn–Teller distortion that alternates from ion to ion. So r²SCAN could have missed a gap that needs such a distortion, or an order of the orbitals or charges."]}, "run_times": {"this_property": ["Drawing of randomly displaced supercells: 1 s on 4 vCPUs (AMD EPYC).", "r²SCAN single point, 102 runs (spin-polarised): from 14 s (21 atoms, 48 k-points) to 81 s (35 atoms, 80 k-points) on 16 vCPUs, summing to 54 min.", "phono3py, harmonic phonons, after a fit of force constants to given forces (7 atoms, 1,690 q-points): 11 s on 16 vCPUs (AMD EPYC).", "phono3py, phonon Boltzmann transport by relaxation times with three-phonon scattering, after a fit of force constants to given forces (7 atoms, 1,690 q-points): 1.9 min on 16 vCPUs (Intel Xeon).", "Together these used 15 vCPU-hours."]}}